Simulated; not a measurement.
{"formula": "Ni5Ga2Ge", "space_group": "I4/mmm", "property": "electric field gradients and quadrupole couplings", "method": {"name": "r²SCAN", "program": "our DFT code", "known_error": "In our tests on 74 crystals, 83 quadrupole couplings of various elements lay typically 10% from the measured ones, and within 25% four times in five, though small ones can be far off."}, "notes": ["The gradients are for atoms at rest. Vzz is the tensor's principal value of largest size. A coupling is the size of eQVzz/h, for the isotope's tabulated quadrupole moment Q (Stone, IAEA, INDC(NDS)-0833, 2021). A site's number counts its element's sites in the structure's order."], "caution": "Some of these results are doubtful; see the notes after them.", "structure": {"cell": {"a": 3.662, "c": 13.734}, "sites": [["Ni", "2a", 0, 0, 0], ["Ni", "8g", 0, 0.5, 0.1251], ["Ga", "4e", 0, 0, 0.2448], ["Ge", "2b", 0, 0, 0.5]], "relaxed_in": "r²SCAN", "starting_structure": "a calculated one from the Alexandria database"}, "values": {"sites": {"Ni1": {"Vzz_1e21_V_per_m2": -5.45, "asymmetry": 0.0, "isotope": "61Ni", "quadrupole_coupling_size_MHz": 21.4, "highest_NQR_line_MHz": 10.7}, "Ni2": {"Vzz_1e21_V_per_m2": -3.35, "asymmetry": 0.29, "isotope": "61Ni", "quadrupole_coupling_size_MHz": 13.1, "highest_NQR_line_MHz": 6.64}, "Ga": {"Vzz_1e21_V_per_m2": -4.52, "asymmetry": 0.0, "Vzz_axis": "along c", "isotope": "69Ga", "quadrupole_coupling_size_MHz": 18.7, "highest_NQR_line_MHz": 9.34}, "Ge": {"Vzz_1e21_V_per_m2": 0.33, "asymmetry": 0.0, "isotope": "73Ge", "quadrupole_coupling_size_MHz": 1.58, "highest_NQR_line_MHz": 0.264}}}, "ground_state": {"method": "r²SCAN", "program": "our DFT code", "energy_above_hull_meV_per_atom": 67, "magnetic_order": "none"}, "notes_on_the_results": {"notes": ["By Löwdin's projections, Ga's p orbital along the axis of Vzz holds 1.00 electrons, and the two across it 0.78 each on average. These counts move charge from anions to cations, so they compare only between sites with like neighbours, and to about 0.03 electron. In our tests such counts followed large changes of a gradient, but not always those of about 10%.", "The gradient at Ni1 and Ni2 is less sure than the known error says. In our repeats of gradients over 0.3 × 10²¹ V/m² that passed our other checks, our DFT code's and VASP's sizes differed by over a quarter at 17 of 48 sites of Ni and 12 of 44 of Ir, against 4% of all others.", "At Ni1, Ni2 and Ge, a coarser mesh of k-points may change the gradient by up to a quarter, or by 0.04 × 10²¹ V/m² where it is small."]}, "run_times": {"this_property": ["Our DFT code, r²SCAN single point with electric field gradients (8 atoms, 4,096 k-points): 14 s on 16 vCPUs (AMD EPYC).", "Our DFT code, r²SCAN single point with electric field gradients (8 atoms, 1,944 k-points): 39 s on 4 vCPUs (Intel Xeon).", "Our DFT code, r²SCAN single point (8 atoms, 1,125 k-points): 39 s on 4 vCPUs (Intel Xeon).", "Together these used 8.9 vCPU-minutes."]}}